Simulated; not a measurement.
{"formula": "ErNiAl2", "space_group": "Cmcm", "property": "relaxed structure and formation energy", "method": {"name": "r²SCAN", "program": "our DFT code", "known_error": "On compounds of trivalent lanthanides with 4f in the core in our tests, it missed measured volumes by 1.5% and five formation enthalpies by 0.1 eV per atom on average. Its competing phases and elements may have used one too. Put on one zero, their energies agreed within 0.13 meV per atom in nine of ten, but about one magnetic run in fifty ended in another state."}, "notes": ["A learned potential took the relaxation's first steps, and DFT finished it. No distortion of lower symmetry was looked for, except any that an order of spins or orbitals brings, so the crystal may be unstable against one.", "The hull is built from a list of measured and predicted phases of these elements, in the same method. Most of those were relaxed by a learned potential and then loosely by DFT, which in a few left the potential's cell as it was.", "The states at the Fermi level are averaged over about 0.1 eV.", "The formation energy is relative to hcp Er (taken without spin, though weak 5d moments would lower it by about 20 meV per atom), ferromagnetic fcc Ni and fcc Al.", "Our list of phases has no other structure of this formula, so none was compared.", "Er is calculated as trivalent, with its 4f electrons held in the core, so their moment and levels are left out. Its PAW file is pslibrary's, regenerated with an added f projector that was set by agreement with VASP.", "Holding 4f in the core leaves false steps in formation energy from one lanthanide to the next. The energy above the hull mostly cancels these steps. A frozen 4f shell overstates the lanthanides' contraction. In our r²SCAN tests against measured cells, insulators' volumes were typically 2% too large with Pr or Nd and 1 to 2% too small with Dy to Tm, against 0.5% too large with Y, La or Lu."], "values": {"formation_energy_eV_per_atom": -0.694, "energy_above_hull_meV_per_atom": 0, "band_gap_eV": 0.0, "states_at_fermi_level_per_eV_per_atom": 0.39, "unenhanced_sommerfeld_coefficient_mJ_per_K2_per_mol_of_atoms": 0.91, "density_g_per_cm3": 6.75, "volume_Å3_per_atom": 17.21, "magnetic_order_without_4f_moments": "none", "dimensions_of_bonding": 3, "is_polar": false, "nearest_neighbours_Å": {"Ni–Al": 2.44, "Er–Ni": 2.78}, "neighbours": {"Er": "3 Ni (1 at 2.78 and 2 at 3.01 Å), 10 Al (4 at 3.05, 2 at 3.13 and 4 at 3.26 Å) and 2 Er at 3.62 Å", "Ni": "6 Al (2 at 2.44 and 4 at 2.48 Å) and 3 Er (1 at 2.78 and 2 at 3.01 Å)", "Al": "3 Ni (1 at 2.44 and 2 at 2.48 Å), 3 Al (1 at 2.66 and 2 at 2.84 Å) and 5 Er (2 at 3.05, 1 at 3.13 and 2 at 3.26 Å) [1 more Al at 3.25 Å]"}, "lowest_mixture_of_other_formulas": [{"formula": "ErNi2Al3", "space_group": "P6/mmm", "share_of_atoms": 0.5, "formation_energy_eV_per_atom": -0.697, "structure_is_from": "the Materials Project"}, {"formula": "Er3NiAl5", "space_group": "P-62m", "share_of_atoms": 0.375, "formation_energy_eV_per_atom": -0.613, "structure_is_from": "OQMD"}, {"formula": "ErNiAl", "space_group": "Pnma", "share_of_atoms": 0.125, "formation_energy_eV_per_atom": -0.647, "structure_is_by_analogy": true}], "energy_above_that_mixture_meV_per_atom": -35}, "structure": {"cell": {"a": 4.02, "b": 10.051, "c": 6.816}, "sites": [["Er", "4c", 0, 0.0613, 0.25], ["Ni", "4c", 0, 0.7848, 0.25], ["Al", "8f", 0, 0.3428, 0.0546]], "relaxed_in": "r²SCAN", "before_relaxation": {"source": "a calculated one from the Materials Project", "space_group": "Cmcm", "cell": {"a": 4.012, "b": 10.039, "c": 6.83}, "sites": [["Er", "4c", 0, 0.0606, 0.25], ["Ni", "4c", 0, 0.7844, 0.25], ["Al", "8f", 0, 0.3422, 0.0546]]}}, "notes_on_the_results": {"notes": ["The relaxed crystal is itself among the listed phases, one from the Materials Project, and the Materials Project or the COD lists a sample in its space group.", "No lower state came from starting with parallel or opposed spins."]}, "run_times": {"relaxation_and_ground_state": ["Our DFT code, r²SCAN single point, 8 runs (8 atoms): from 9 s (72 k-points, spin-polarised) to 21 s (240 k-points, spin-polarised, light settings) on 4 vCPUs (AMD EPYC), summing to 1.8 min.", "Our DFT code, r²SCAN single point, 4 runs (16 atoms, spin-polarised, light settings): from 7 s (120 k-points) to 14 s (150 k-points) on 16 vCPUs (AMD EPYC), summing to 46 s.", "Our DFT code, r²SCAN relaxation, 2 runs (8 atoms): 9 s (300 k-points, 6 steps) and 9 s (640 k-points, 4 steps) on 16 vCPUs (AMD EPYC).", "Our DFT code, r²SCAN single point with band energies (8 atoms, 320 k-points, bands at 286 k-points): 11 s on 16 vCPUs (AMD EPYC).", "Together these used 27 vCPU-minutes."]}}